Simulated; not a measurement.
{"formula": "C10H8FNO4", "space_group": "P-1", "property": "electric field gradients and quadrupole couplings", "method": {"name": "r²SCAN+rVV10", "program": "dft", "known_error": "In our tests on 74 crystals, 83 quadrupole couplings of various elements lay typically 10% from the measured ones, and within 25% four times in five, though small ones can be far off."}, "notes": ["The gradients are for atoms at rest. Vzz is the tensor's principal value of largest size. A coupling is the size of eQVzz/h, for the isotope's tabulated quadrupole moment Q (Stone, IAEA, INDC(NDS)-0833, 2021). A site's number counts its element's sites in the structure's order.", "Our tests had no ²H, and no ¹⁴N in a molecule. Where water or a CH₃, NH₃ or NH₄ group turns, a measured coupling is an average, and can be far smaller."], "caution": "Some of these results are doubtful; see the notes after them.", "structure": {"cell": {"a": 6.666, "b": 8.086, "c": 9.092, "alpha": 84.48, "beta": 84.21, "gamma": 67.11}, "sites": [["C", "2i", 0.0268, 0.1868, 0.069], ["C", "2i", 0.0345, 0.5899, 0.1895], ["C", "2i", 0.0414, 0.0676, 0.199], ["C", "2i", 0.1721, 0.3248, 0.8647], ["C", "2i", 0.1765, 0.7265, 0.9916], ["C", "2i", 0.2056, 0.4633, 0.645], ["C", "2i", 0.1993, 0.0084, 0.296], ["C", "2i", 0.2082, 0.2142, 0.991], ["C", "2i", 0.2156, 0.6131, 0.119], ["C", "2i", 0.3788, 0.0692, 0.3111], ["H", "2i", 0.089, 0.9817, 0.7782], ["H", "2i", 0.2374, 0.5843, 0.6129], ["H", "2i", 0.2519, 0.3701, 0.5566], ["H", "2i", 0.3707, 0.147, 0.0282], ["H", "2i", 0.377, 0.5521, 0.1597], ["H", "2i", 0.3499, 0.1966, 0.2485], ["H", "2i", 0.3845, 0.0894, 0.427], ["H", "2i", 0.4609, 0.0286, 0.7247], ["O", "2i", 0.0274, 0.8262, 0.4183], ["O", "2i", 0.0242, 0.4877, 0.3136], ["O", "2i", 0.3189, 0.3733, 0.7742], ["O", "2i", 0.3374, 0.8044, 0.4898], ["N", "2i", 0.1851, 0.8722, 0.4076], ["F", "2i", 0.3491, 0.7554, 0.921]], "relaxed_in": "r²SCAN+rVV10", "starting_structure": "a measured one from the Crystallography Open Database"}, "values": {"sites": {"C1": {"Vzz_1e21_V_per_m2": 1.18, "asymmetry": 0.2}, "C2": {"Vzz_1e21_V_per_m2": -3.46, "asymmetry": 0.16}, "C3": {"Vzz_1e21_V_per_m2": 3.5, "asymmetry": 0.32}, "C4": {"Vzz_1e21_V_per_m2": -3.18, "asymmetry": 0.65}, "C5": {"Vzz_1e21_V_per_m2": -4.16, "asymmetry": 0.97}, "C6": {"Vzz_1e21_V_per_m2": -5.34, "asymmetry": 0.93}, "C7": {"Vzz_1e21_V_per_m2": -2.86, "asymmetry": 0.79}, "C8": {"Vzz_1e21_V_per_m2": 1.78, "asymmetry": 0.34}, "C9": {"Vzz_1e21_V_per_m2": 1.34, "asymmetry": 0.43}, "C10": {"Vzz_1e21_V_per_m2": 1.27, "asymmetry": 0.53}, "H1": {"Vzz_1e21_V_per_m2": 2.79, "asymmetry": 0.05, "isotope": "2H", "quadrupole_coupling_size_MHz": 0.193, "highest_NQR_line_MHz": 0.147}, "H2": {"Vzz_1e21_V_per_m2": 2.55, "asymmetry": 0.05, "isotope": "2H", "quadrupole_coupling_size_MHz": 0.176, "highest_NQR_line_MHz": 0.134}, "H3": {"Vzz_1e21_V_per_m2": 2.59, "asymmetry": 0.04, "isotope": "2H", "quadrupole_coupling_size_MHz": 0.179, "highest_NQR_line_MHz": 0.136}, "H4": {"Vzz_1e21_V_per_m2": 2.92, "asymmetry": 0.07, "isotope": "2H", "quadrupole_coupling_size_MHz": 0.202, "highest_NQR_line_MHz": 0.155}, "H5": {"Vzz_1e21_V_per_m2": 2.87, "asymmetry": 0.08, "isotope": "2H", "quadrupole_coupling_size_MHz": 0.198, "highest_NQR_line_MHz": 0.153}, "H6": {"Vzz_1e21_V_per_m2": 2.87, "asymmetry": 0.03, "isotope": "2H", "quadrupole_coupling_size_MHz": 0.198, "highest_NQR_line_MHz": 0.15}, "H7": {"Vzz_1e21_V_per_m2": 2.81, "asymmetry": 0.02, "isotope": "2H", "quadrupole_coupling_size_MHz": 0.194, "highest_NQR_line_MHz": 0.147}, "H8": {"Vzz_1e21_V_per_m2": 2.8, "asymmetry": 0.03, "isotope": "2H", "quadrupole_coupling_size_MHz": 0.193, "highest_NQR_line_MHz": 0.146}, "O1": {"Vzz_1e21_V_per_m2": -21.1, "asymmetry": 0.84, "isotope": "17O", "quadrupole_coupling_size_MHz": 13.0, "highest_NQR_line_MHz": 3.54}, "O2": {"Vzz_1e21_V_per_m2": 16.3, "asymmetry": 0.85, "isotope": "17O", "quadrupole_coupling_size_MHz": 10.1, "highest_NQR_line_MHz": 2.73}, "O3": {"Vzz_1e21_V_per_m2": 16.9, "asymmetry": 0.98, "isotope": "17O", "quadrupole_coupling_size_MHz": 10.4, "highest_NQR_line_MHz": 2.77}, "O4": {"Vzz_1e21_V_per_m2": -21.8, "asymmetry": 0.74, "isotope": "17O", "quadrupole_coupling_size_MHz": 13.5, "highest_NQR_line_MHz": 3.73}, "N": {"Vzz_1e21_V_per_m2": -2.5, "asymmetry": 0.4, "Vzz_axis": "at 61° to its shortest bond (to O)", "isotope": "14N", "quadrupole_coupling_size_MHz": 1.23, "highest_NQR_line_MHz": 1.05}, "F": {"Vzz_1e21_V_per_m2": 27.3, "asymmetry": 0.19}}}, "ground_state": {"method": "r²SCAN+rVV10", "program": "dft", "energy_above_hull_meV_per_atom": 433, "magnetic_order": "none"}, "notes_on_the_results": {"notes": ["By Löwdin's projections, N's p orbital along the axis of Vzz holds 1.13 electrons, and the two across it 1.06 each on average. These counts move charge from anions to cations, so they compare only between sites with like neighbours, and to about 0.03 electron. In our tests an imbalance of under 0.2 electron followed the gradient poorly.", "Where the asymmetry is near 1, Vzz's sign and axis say little.", "The remaining notes are on the crystal's structure and ground state.", "Its volume ends 8% smaller than in the measured structure from which it began. The calculation leaves out thermal and zero-point expansion.", "In our tests on crystals of molecules, so narrow a gap in r²SCAN+rVV10 was typically 25 to 40% narrower than HSE06's, which may itself be too narrow."]}, "run_times": {"this_property": ["r²SCAN+rVV10 single point with electric field gradients (48 atoms, 90 k-points): 26 s on 16 vCPUs (Intel Xeon).", "r²SCAN+rVV10 single point (48 atoms, 90 k-points): 46 s on 16 vCPUs (Intel Xeon).", "Together these used 19 vCPU-minutes."]}}